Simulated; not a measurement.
{"formula": "CuGa2AsTe2", "space_group": "I-4m2", "property": "lattice thermal conductivity", "of": {"temperature_K": 300}, "method": {"name": "the phonons' Boltzmann equation with three-phonon, four-phonon and isotope scattering, and wave-like tunnelling between branches, on forces from r²SCAN+rVV10", "program": "The DFT code, phono3py 4.13 and FourPhonon 1.3, with our own scripts for the force constants", "known_error": "In our test of r²SCAN near 300 K on 44 crystals that are bonded in three dimensions, it lay typically 13% above single crystals' measured values and 50% above polycrystals', and one in ten was off by a factor of 2."}, "notes": ["The crystal is taken as perfectly ordered, and any mixing of its elements on one kind of site, as in a solid solution, would usually lower the conductivity, and greatly if their masses differ widely.", "The conductivity is a mean over directions, for the perfect lattice as it is at 0 K, whether or not that survives to this temperature.", "The force constants were fitted to the forces in 156 randomly displaced supercells, with Born charges found by perturbation theory with r²SCAN.", "The strongest bonds set the cubic forces' share, which says little of a loosely held atom.", "The carriers' medians are weighted by the heat that each mode carries, and that of the free path needn't be the product of the other two. These medians follow whichever modes still carry the heat, so more scattering can raise them.", "Branches are counted from the lowest at each wavevector.", "The phonons' mesh has 1,734 wavevectors, and a listed mode's share of the heat is that of all its equivalent wavevectors together. The modes nearest Γ also stand for the longer waves that the mesh misses, so their shares, and those of the lowest frequencies, depend on the mesh.", "The grains' walls are taken to scatter every phonon. The values by axis within one grain have the bulk crystal's tunnelling.", "Wavevectors q are in the reciprocal axes of the conventional cell.", "The values leave out spin–orbit coupling.", "The remaining notes are on the crystal's structure and ground state.", "The ground state's two gaps alone don't show whether spin–orbit coupling has inverted the bands.", "r²SCAN+rVV10 puts Cu's and Ag's filled d levels too high, so such a compound's gap is typically 0.6 to 1.1 eV too narrow, and can close.", "With spin–orbit coupling a gap in r²SCAN+rVV10 is usually too narrow, unless the bands are inverted, so it needn't be nearer the real one than the gap without."], "structure": {"cell": {"a": 4.141, "c": 17.755}, "sites": [["Cu", "2a", 0, 0, 0], ["Ga", "4e", 0, 0, 0.3266], ["As", "2c", 0, 0.5, 0.25], ["Te", "4f", 0, 0.5, 0.582]], "relaxed_in": "r²SCAN+rVV10", "starting_structure": "a calculated one, made by putting other elements into a structure from the Materials Project or the Crystallography Open Database and relaxing it with the learned potential PET-OMat"}, "values": {"conductivity_W_per_m_K": 14, "conductivity_by_axis_W_per_m_K": {"a": 16, "b": 16, "c": 9.8}, "isotopically_pure_conductivity_W_per_m_K": 14, "conductivity_in_100_nm_grains_W_per_m_K": 6.5, "conductivity_by_axis_within_one_100_nm_grain_W_per_m_K": {"a": 7.8, "b": 7.8, "c": 3.8}, "frequency_below_which_heat_is_carried_in_100_nm_grains_cm-1": {"50%": 60, "90%": 114}, "percent_of_heat_by_the_lowest_three_branches_in_100_nm_grains": 50, "lattice_thermal_diffusivity_mm2_per_s": 9.0, "isochoric_heat_capacity_MJ_per_m3_K": 1.55, "heat_carriers": {"median_free_path_nm": 110, "median_speed_km_per_s": 2.1, "median_lifetime_ps": 50, "percent_of_heat_capacity_that_carries_half_the_heat": 1.6}, "frequency_below_which_heat_is_carried_cm-1": {"50%": 43, "90%": 92}, "percent_of_heat_by_frequency_cm-1": {"0 to 20": 15, "20 to 40": 30, "40 to 60": 25, "60 to 80": 15, "80 to 100": 7, "100 to 120": 4, "over 120": 4}, "percent_of_heat_by_branch": {"1": 26, "2": 23, "3": 21, "4": 9, "5": 6, "6": 4, "7 to 18": 12}, "modes_that_carry_the_most_heat": [{"branch": 3, "at": "q = (1/17, 0, 0)", "equivalent_wavevectors": 4, "frequency_cm-1": 21, "speed_km_per_s": 4.3, "lifetime_ps": 280, "percent_of_heat": 3.8}, {"branch": 1, "at": "q = (1/17, 0, 0)", "equivalent_wavevectors": 4, "frequency_cm-1": 9, "speed_km_per_s": 1.9, "lifetime_ps": 1100, "percent_of_heat": 2.6}, {"branch": 3, "at": "q = (1/17, 0, 1/3)", "equivalent_wavevectors": 8, "frequency_cm-1": 35, "speed_km_per_s": 4.3, "lifetime_ps": 91, "percent_of_heat": 2.6}, {"branch": 1, "at": "q = (1/17, 0, 1/3)", "equivalent_wavevectors": 8, "frequency_cm-1": 16, "speed_km_per_s": 2.1, "lifetime_ps": 320, "percent_of_heat": 2.2}, {"branch": 1, "at": "q = (2/17, 1/17, 1/3)", "equivalent_wavevectors": 16, "frequency_cm-1": 24, "speed_km_per_s": 2.2, "lifetime_ps": 190, "percent_of_heat": 1.9}, {"branch": 2, "at": "q = (1/17, 0, 0)", "equivalent_wavevectors": 4, "frequency_cm-1": 13, "speed_km_per_s": 2.7, "lifetime_ps": 370, "percent_of_heat": 1.9}, {"branch": 2, "at": "q = (1/17, 0, 1/3)", "equivalent_wavevectors": 8, "frequency_cm-1": 18, "speed_km_per_s": 2.2, "lifetime_ps": 250, "percent_of_heat": 1.9}, {"branch": 3, "at": "q = (1/17, 1/17, 0)", "equivalent_wavevectors": 4, "frequency_cm-1": 27, "speed_km_per_s": 4.0, "lifetime_ps": 170, "percent_of_heat": 1.8}], "heat_capacity_weighted_anharmonic_linewidth_percent_of_frequency": 0.73, "cubic_forces_at_classical_thermal_displacements_percent_of_harmonic": 19, "four_phonon_percent_of_heat_carrying_phonons_scattering": 14, "tunnelling_percent_of_conductivity": 0}, "ground_state": {"method": "r²SCAN+rVV10", "program": "dft", "energy_above_hull_meV_per_atom": 17, "magnetic_order": "none"}, "notes_on_the_results": {"notes": ["The conductivity would be 19% higher without four-phonon scattering, and 3% lower in the relaxation-time approximation.", "Our own correction for the longest sound waves, which phono3py's mesh samples poorly, gives 10% of the conductivity.", "By the fitted force constants, the lowest optical mode at Γ is 53 cm⁻¹, moving the atoms mostly perpendicular to c, with 46% of its kinetic energy on Te, 27% on Cu, 17% on Ga and 10% on As; and the lowest mode of the waves that double the cell, at q = (1/2, 0, 1/2), is 40 cm⁻¹, moving the atoms mostly perpendicular to c, with 61% of its kinetic energy on Te and 36% on Cu. Under 40 cm⁻¹ the fit can be off by tens of cm⁻¹, and can hide a weak instability.", "A separate calculation of its harmonic spectrum, by frozen waves, found no imaginary mode at its own wavevectors."]}, "run_times": {"this_property": ["Drawing of randomly displaced supercells: 2 s on 4 vCPUs (AMD EPYC).", "r²SCAN+rVV10 single point, 160 runs: from 13 s (18 atoms, 45 k-points) to 67 s (30 atoms, 36 k-points) on 16 vCPUs, summing to 66 min.", "r²SCAN DFPT permittivity and Born charges with their ground state (6 atoms, 243 k-points, 3,087-point k-mesh for the density and further k-points of its own for the field's response): 34 s on 16 vCPUs (AMD EPYC).", "phono3py and FourPhonon, phonon Boltzmann transport with three-phonon scattering and randomly sampled four-phonon processes, after a fit of force constants to given forces (6 atoms, 1,734 three-phonon q-points): 3.9 min on 16 vCPUs (AMD EPYC).", "Together these used 19 vCPU-hours."]}}